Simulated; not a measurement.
{"series": "Capture at the levels of Cl_C in 3C-SiC", "what_changes": "the charge", "about": "These values are gathered from the members' own records, and the series may have further members that aren't given here. A pair of members is compared in the methods that have both. The methods disagree on it if two put it in opposite orders, each by more than any stated margin, and it's otherwise too close to tell if one is within that margin. Signs are counted likewise. A percentage is null where the mean size is within the margin. Agreement between methods doesn't show that they're right.", "quantities": [{"quantity": "the level above the valence band, in eV", "methods_and_checks": ["DFT, in supercells of 120 to 224 sites, with the screened hybrid HSE06, r²SCAN with 1/ε∞ of exact exchange (DD-r²SCAN), the middle-range hybrid HISS and plain r²SCAN. Each has its own band edges and its own curves, along the line between the two charges' minima. A small v is a vacancy. HSE06's levels passed their lab check, missing 55 measured ones, mostly in Si, Ge and GaN, by 0.13 eV on average (10% of the gap), while HISS's and r²SCAN's failed it. HSE06's differences within a host missed by 0.14 eV, nearly their own mean size, its only three in oxides were about 0.4 eV too shallow, and no gate oxide or silicon nitride was checked."], "members": [{"member": "(+3/+2)", "HSE06": 1.43, "DD-r²SCAN": 1.65, "HISS": 1.91, "r²SCAN": 0.97}, {"member": "(+2/+1)", "HSE06": 1.76, "DD-r²SCAN": 1.99, "HISS": 2.26, "r²SCAN": 1.3}], "agreement": {"margin": 0.03, "all methods": {"on_each_member's_sign": {"disagree": 0}, "on_each_pair's_order": {"disagree": 0}}, "DD-r²SCAN against HSE06": {"on_each_member's_sign": {"disagree": 0}, "on_each_pair's_order": {"disagree": 0}, "mean_difference": 0.225, "mean_absolute_difference_as_percent_of_the_mean_size": 14.1}, "HISS against HSE06": {"on_each_member's_sign": {"disagree": 0}, "on_each_pair's_order": {"disagree": 0}, "mean_difference": 0.49, "mean_absolute_difference_as_percent_of_the_mean_size": 30.7, "mean_absolute_difference_in_changes_between_members_as_percent_of_their_mean_size": 6.1}, "r²SCAN against HSE06": {"on_each_member's_sign": {"disagree": 0}, "on_each_pair's_order": {"disagree": 0}, "mean_difference": -0.46, "mean_absolute_difference_as_percent_of_the_mean_size": 28.8, "mean_absolute_difference_in_changes_between_members_as_percent_of_their_mean_size": 0.0}}}, {"quantity": "the mean of the two charges' relaxation energies, in eV", "methods_and_checks": ["DFT, in supercells of 120 to 224 sites, with the screened hybrid HSE06, r²SCAN with 1/ε∞ of exact exchange (DD-r²SCAN), the middle-range hybrid HISS and plain r²SCAN. Each has its own band edges and its own curves, along the line between the two charges' minima. A small v is a vacancy. These missed their lab check: 20 in HSE06, mostly in GaN, were too large by 0.17 eV on average (53% of their mean), as an offset and not a factor, though changes within a host were good to 28%."], "members": [{"member": "(+3/+2)", "HSE06": 0.13, "DD-r²SCAN": 0.14, "HISS": 0.14, "r²SCAN": 0.13}, {"member": "(+2/+1)", "HSE06": 0.12, "DD-r²SCAN": 0.12, "HISS": 0.12, "r²SCAN": 0.12}], "agreement": {"margin": 0.03, "all methods": {"on_each_member's_sign": {"disagree": 0}, "on_each_pair's_order": {"agree": 0, "disagree": 0}}, "DD-r²SCAN against HSE06": {"on_each_member's_sign": {"disagree": 0}, "on_each_pair's_order": {"agree": 0, "disagree": 0}, "mean_difference": 0.005, "mean_absolute_difference_as_percent_of_the_mean_size": 4.0, "mean_absolute_difference_in_changes_between_members_as_percent_of_their_mean_size": null}, "HISS against HSE06": {"on_each_member's_sign": {"disagree": 0}, "on_each_pair's_order": {"agree": 0, "disagree": 0}, "mean_difference": 0.005, "mean_absolute_difference_as_percent_of_the_mean_size": 4.0, "mean_absolute_difference_in_changes_between_members_as_percent_of_their_mean_size": null}, "r²SCAN against HSE06": {"on_each_member's_sign": {"disagree": 0}, "on_each_pair's_order": {"agree": 0, "disagree": 0}, "mean_difference": 0.0, "mean_absolute_difference_as_percent_of_the_mean_size": 0.0, "mean_absolute_difference_in_changes_between_members_as_percent_of_their_mean_size": null}}}, {"quantity": "the classical barrier to capturing an electron, in eV, where the level is in the gap and the curves give one under 2.5", "methods_and_checks": ["DFT, in supercells of 120 to 224 sites, with the screened hybrid HSE06, r²SCAN with 1/ε∞ of exact exchange (DD-r²SCAN), the middle-range hybrid HISS and plain r²SCAN. Each has its own band edges and its own curves, along the line between the two charges' minima. A small v is a vacancy. These missed their lab check: half of 16 in HSE06 were 0.12 to 2.3 eV where the measured activation energy is under 0.09, so a high one doesn't show that the real capture is slow."], "members": [{"member": "(+3/+2)", "note": "HSE06's and r²SCAN's rest on an extended curve."}, {"member": "(+2/+1)"}]}]}